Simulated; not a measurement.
{"formula": "Ba3SiO5", "space_group": "P-43m", "property": "Seebeck coefficient against doping and temperature", "of": {"carriers": "electrons"}, "method": {"name": "Boltzmann equation at a constant relaxation time, on r²SCAN's bands with spin–orbit coupling", "program": "The DFT code and BoltzTraP2 26.3.1", "known_error": "In our only tests with gaps over 1 eV in r²SCAN, on three oxides and TiCoSb, whose gaps reach 2.2 eV, it fell short of all 14 measured coefficients, typically by a third."}, "notes": ["BoltzTraP2 interpolated the bands from 230 k-points that symmetry leaves distinct, and misses further points near the edges by about 1 meV.", "Each mass is that of one parabolic band with as many electrons and the same conductivity or Seebeck coefficient.", "While one sign of carrier conducts, the coefficient depends on how the relaxation time changes with energy, and not on its length. The second set of values has scattering in proportion to the density of states, which in doped crystals missed measurements by more, nearly always falling short, and sometimes had the wrong sign.", "Doping only moves the Fermi level in the static crystal's bands, which is crude at 10²¹ per cm³. Phonon drag and polarons are left out, and whether the crystal can be so doped or so heated isn't calculated.", "The remaining notes are on the crystal's structure and ground state.", "The gap in r²SCAN is typically 20 to 30% too narrow, by our tests."], "caution": "Some of these results are doubtful; see the notes after them.", "values": {"net_doping_per_cm3": [1e+18, 1e+19, 1e+20, 1e+21], "seebeck_coefficient_microvolt_per_K": {"300 K": [-386, -197, -60, null], "600 K": [-476, -281, -110, null], "900 K": [-530, -334, -153, -77]}, "seebeck_coefficient_with_scattering_by_density_of_states_microvolt_per_K": {"300 K": [-335, -153, -32, null], "600 K": [-423, -230, -64, null], "900 K": [-472, -275, -94, 47]}, "conductivity_over_relaxation_time_1e18_per_ohm_m_s": {"300 K": [0.062, 0.62, 5.6, null], "600 K": [0.058, 0.58, 5.2, null], "900 K": [0.053, 0.52, 4.7, 22]}, "fermi_level_above_the_conduction_band_bottom_eV": {"300 K": [-0.05, 0.02, 0.17, null], "600 K": [-0.16, -0.03, 0.15, null], "900 K": [-0.29, -0.11, 0.12, 0.48]}, "conductivity_mass_in_electron_masses": {"300 K": [0.45, 0.46, 0.5, null], "600 K": [0.48, 0.49, 0.54, null], "900 K": [0.54, 0.54, 0.6, 1.3]}, "seebeck_mass_in_electron_masses": {"300 K": [0.43, 0.44, 0.44, null], "600 K": [0.44, 0.44, 0.44, null], "900 K": [0.44, 0.45, 0.45, 0.89]}, "highest_power_factor_over_relaxation_time_1e10_W_per_m_K2_s": {"300 K": 2.7, "600 K": 6.7, "900 K": 13}, "doping_at_that_power_factor_per_cm3": {"300 K": 2e+19, "600 K": 6e+19, "900 K": 1e+21}, "seebeck_coefficient_at_that_power_factor_microvolt_per_K": {"300 K": -137, "600 K": -148, "900 K": -77}, "with_a_coefficient_of_at_least_100_microvolt_per_K": {"highest_power_factor_over_relaxation_time_1e10_W_per_m_K2_s": {"900 K": 11}, "doping_at_that_power_factor_per_cm3": {"900 K": 1e+20}, "seebeck_coefficient_at_that_power_factor_microvolt_per_K": {"900 K": -153}}, "gap_of_these_bands_eV": 3.44}, "structure": {"cell": {"a": 5.488}, "sites": [["Ba", "3c", 0, 0.5, 0.5], ["Si", "1a", 0, 0, 0], ["O", "1b", 0.5, 0.5, 0.5], ["O", "4e", 0.173, 0.173, 0.173]], "relaxed_in": "r²SCAN", "starting_structure": "a calculated one from the Open Quantum Materials Database"}, "ground_state": {"method": "r²SCAN", "program": "dft", "energy_above_hull_meV_per_atom": 89, "magnetic_order": "none"}, "notes_on_the_results": {"notes": ["The bands have a gap of 3.44 eV, against a gap of 3.46 eV without spin–orbit coupling.", "Within 0.3 eV of their bottom, the conduction bands have minima at Γ (one valley).", "A null Seebeck coefficient at one doping is where the Fermi level would lie over 0.5 eV beyond the gap, which wasn't calculated.", "The highest power factor is sought among the dopings of 10¹⁷ to 10²¹ per cm³ that give the coefficient the carriers' own sign, and leave the Fermi level within 0.5 eV of the gap. At 900 K it is still rising at one of those limits. At 900 K its coefficient is under 100 μV/K in size, so the carriers' own conduction of heat would leave a poor thermoelectric.", "The remaining notes are on the crystal's structure and ground state.", "The crystal lies 89 meV per atom above another structure of this formula, a measured one (COD 2106454) in space group I4/mcm."]}, "run_times": {"this_property": ["r²SCAN+SOC single point with band energies (9 atoms, 54 k-points, bands at 19 k-points): 16 s on 4 vCPUs (Intel Xeon).", "r²SCAN+SOC single point with band energies, 2 runs (9 atoms, 54 k-points): 15 s (bands at 67 k-points) and 19 s (bands at 168 k-points) on 16 vCPUs (AMD EPYC).", "BoltzTraP2, band interpolation and Boltzmann transport (9 atoms, 22 bands, 230 irreducible k-points): 9 s on 4 vCPUs (AMD EPYC).", "BoltzTraP2, band interpolation and search for valleys (9 atoms, 22 bands, 230 irreducible k-points): 3 s on 4 vCPUs (AMD EPYC).", "Together these used 11 vCPU-minutes."]}}